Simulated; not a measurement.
{"formula": "BaCu2Te2Se6", "space_group": "P-1", "property": "effective masses", "method": {"name": "r²SCAN+rVV10 without spin–orbit coupling or phonons, as the bare bands' conductivity masses, averaged over each edge's carriers at 300 K", "program": "The DFT code and BoltzTraP2 26.3.1"}, "notes": ["A carrier's mass is the harmonic mean over directions.", "The distance to the next band is the least at one k-point, among the states within 0.1 eV of the edge.", "Coordinates of k are in the reciprocal axes of the conventional cell.", "The remaining notes are on the crystal's structure and ground state.", "r²SCAN+rVV10 puts Cu's and Ag's filled d levels too high, so such a compound's gap is typically 0.6 to 1.1 eV too narrow, and can close."], "caution": "Some of these results are doubtful; see the notes after them.", "structure": {"cell": {"a": 7.314, "b": 6.694, "c": 7.172, "alpha": 69.39, "beta": 76.39, "gamma": 66.38}, "sites": [["Ba", "1a", 0, 0, 0], ["Cu", "2i", 0.4924, 0.1927, 0.6356], ["Te", "2i", -0.0286, 0.3429, 0.3289], ["Se", "2i", 0.2842, 0.6354, 0.3573], ["Se", "2i", 0.2946, 0.3258, 0.9121], ["Se", "2i", 0.3072, 0.9906, 0.5971]], "relaxed_in": "r²SCAN+rVV10", "starting_structure": "a calculated one from the Alexandria database"}, "values": {"electron_mass_mₑ": 0.49, "electron_masses_by_direction_mₑ": {"at 19° from [11−1]": 0.23, "at 2° from [011]": 0.65, "at 22° from [1−11]": 3.9}, "electron_density_of_states_mass_mₑ": 1.3, "effective_density_of_conduction_states_at_300_K_per_cm3": 3.8e+19, "conduction_bottom_at": "zone-boundary point k = (0, 0, 0.5)", "distance_to_the_next_conduction_band_eV": 0.46, "hole_mass_mₑ": 0.32, "hole_masses_by_direction_mₑ": {"at 8° from [110]": 0.13, "at 24° from c": 0.77, "at 27° from the normal to the ac plane": 2.0}, "hole_density_of_states_mass_mₑ": 0.86, "effective_density_of_valence_states_at_300_K_per_cm3": 2e+19, "valence_top_at": "near k = (0.35, 0.31, 0.07)", "distance_to_the_next_valence_band_eV": 0.46}, "ground_state": {"method": "r²SCAN+rVV10", "program": "dft", "energy_above_hull_meV_per_atom": 97, "magnetic_order": "none"}, "notes_on_the_results": {"notes": ["The gap of these bands, 0.13 eV, is well under HSE06's with spin–orbit coupling, 0.41, so a light band's mass is probably too light.", "The remaining notes are on the crystal's structure and ground state.", "The crystal's relaxation moved far from the starting structure."], "on_the_method": {"known_error": "These bands' gap is far from HSE06's, which our tests don't cover, and a light band's mass can then be off by a factor of two or more."}}, "run_times": {"this_property": ["r²SCAN+rVV10 single point with band energies, 6 runs (11 atoms, 80 k-points): from 8 s (bands at 2 k-points) to 29 s (bands at 320 k-points) on 16 vCPUs (AMD EPYC), summing to 1.9 min.", "BoltzTraP2, band interpolation and Boltzmann transport (11 atoms, 4 bands, 590 irreducible k-points): 8 s on 4 vCPUs (AMD EPYC).", "Together these used 32 vCPU-minutes."]}}